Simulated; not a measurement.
{"formula": "Y2ScRhAl3Ge2", "space_group": "Amm2", "property": "optical response and colour of a metal", "method": {"name": "r²SCAN", "program": "dft", "known_error": "In our tests on 21 metals, its reflectance near 633 nm missed the measured one by 4 percentage points in the median, but by 19 to 28 in copper, TiN and AuAl₂, and in an earlier test by 38 in VN."}, "notes": ["The spectrum is that of independent particles, without local fields or spin–orbit coupling. The free electrons' damping isn't calculated, but taken as 0.1 eV. The transitions between bands are smeared by 0.1 eV, and their lifetimes, which would smooth peaks and dips, are left out.", "A reflectance is a flat surface's at normal incidence, and the colour is that of its mirror reflection in daylight. They and ε are means over polarisations. The film is free-standing and has that mean ε, and the sunlight is AM1.5G. The sphere is far smaller than the wavelength, and a value for a range is a mean over photon energy.", "The lowest plasmon is taken as the first energy at which ε₁ rises through zero with an ε₂ under 2, or under 5 if that zero is sharp. The strongest peak of energy loss can lie far higher. Over 8 eV ε₁ often grazes zero, so the plasmon can be many eV wide, and another zero could have counted. Its energy hasn't been tested against measurement."], "values": {"unscreened_plasma_energy_of_free_electrons_eV": 2.73, "least_unscreened_plasma_energy_over_polarisations_eV": 2.57, "polarisation_of_plasmon_and_onset": "along a", "lowest_plasmon_eV": 15.6, "interband_onset_eV": null, "reflectance_percent": {"450 nm": 51, "550 nm": 48, "633 nm": 49, "650 nm": 48}, "permittivity_at_633_nm": {"ε1": 12, "ε2": 19}, "interband_ε2": {"0.5 eV": 18, "0.75 eV": 8.1, "1 eV": 12, "1.25 eV": 21, "1.5 eV": 20, "2 eV": 19, "3 eV": 16, "5 eV": 8.9}, "colour_CIELAB": {"L*": 75, "a*": 1, "b*": -2, "C*": 2}, "sunlight_absorbed_by_an_opaque_piece_percent": 51, "daylight_through_a_10_nm_film_percent": 22, "width_of_hyperbolic_range_eV": 0.0, "absorption_of_a_small_sphere_in_water_um2_per_um3": {"400 to 700 nm": 10, "700 to 1350 nm": 3.5}, "mean_interband_ε2_from_800_to_2500_nm": 15}, "structure": {"cell": {"a": 4.185, "b": 11.798, "c": 6.883}, "sites": [["Y", "4d", 0, 0.2072, 0], ["Sc", "2a", 0, 0, 0.3814], ["Rh", "2a", 0, 0, 0.7776], ["Al", "2b", 0.5, 0, 0.0213], ["Al", "4e", 0.5, 0.1147, 0.6717], ["Ge", "4e", 0.5, 0.161, 0.2918]], "relaxed_in": "r²SCAN", "starting_structure": "a calculated one from the Open Quantum Materials Database"}, "ground_state": {"method": "r²SCAN", "program": "dft", "energy_above_hull_meV_per_atom": 6, "magnetic_order": "none"}, "notes_on_the_results": {"notes": ["The free electrons' plasma energy is 2.73 eV (3.0 along a, 2.6 along b and 2.6 along c). The plasmon is given for light polarised along a, where the crystal conducts best. That polarisation's ε₁ first rises through zero at 0.64 eV, but with an ε₂ of 7.1 that is too damped to count as a plasmon. The lowest zero that is sharp, or has little loss, is the plasmon at 15.60 eV.", "Up to 8 eV, the mean ε₂ of the transitions between bands has local peaks of 22 at 1.6 eV and 22 at 2.6 eV. For light polarised along a, the ε₂ of the transitions between bands is already over 1 at 0.3 eV, the lowest energy that is looked at, so no onset is given. A clear window, in which it stays under 1 just above the plasmon, is looked for only where the plasmon lies under 5 eV.", "At 633 nm, depending on the polarisation, it reflects 51% along a, 47% along b and 48% along c, a contrast of 4 points.", "The absorption of a small sphere of it in water has no strong, clear peak between 0.5 and 5 eV, but rises to 60 μm² per μm³ by 5 eV. The sphere's plasmon needs ε₁ near −3.5 and a small ε₂.", "From 3.57 eV to 3.94 eV, ε₁ is negative for one polarisation and positive for another, and that is the widest of several such stretches. But to count as hyperbolic it has to be larger in size than ε₂ in both, and no such range is 0.05 eV wide. Within that stretch it comes nearest at 3.76 eV, where ε is −1.2 + 15i along a, −0.68 + 17i along b and 1.2 + 17i along c."]}, "run_times": {"this_property": ["r²SCAN single point with independent-particle optics (9 atoms, 360 k-points, 180-point k-mesh for the optics, 115 bands, k·p interpolation between the k-points): 94 s on 4 vCPUs (AMD EPYC)."]}}